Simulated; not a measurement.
{"material": "R-3c Ti₂O₃(01-12) on P4₂/mnm IrO₂(100)", "family": "joints between two conductors", "design": {"substrate": "IrO2", "film": "Ti2O3", "fit": 1}, "method": "One abrupt interface between two stoichiometric slabs in vacuum, at 0 K, with the film strained to the substrate. Indices are on the axes of each space group's standard setting. Each crystal was relaxed beforehand in r²SCAN+rVV10 in VASP. The learned potential PET-MAD ranked its faces and endings, and with D3 chose the arrangement, and but for magnetic metals and some other magnets set the film's thinning and inner displacements and each slab's far face, which DFT holds as they are. r²SCAN+rVV10 in our DFT code (PAW, 480 eV, dipole correction) relaxed up to 6 Å on each side of the interface, and the same atoms of each slab alone, for up to three pairs of endings. The values are those of the pair with the highest work of separation less the cost of its two cuts, which is the potential's less what the bare slabs gain in DFT.", "check_against_measurements": {"summary": "The works were compared with published values for 30 pairs. The 6 pairs of solid elements, whose values rest on estimated surface energies, were 0.27 J/m² off (root mean square), but the 24 of a metal on a carbide, nitride or boride, mostly measured as liquid drops and then raised by 28% (the median by which the solid metals' calculated surface energies exceed their liquids' measured surface tensions), were 1.3 J/m² too high on average, and their differences hardly beat predicting none (1.15 against 1.26 J/m²). The work functions of 41 faces, nearly all of elements, were 0.31 eV off, and 0.11 eV too low on average. Works between other compounds, and the distance, are unchecked. About a fifth of the library was added after this comparison: most of its magnets, ordered alloys and semimetals, every crystal of over 24 atoms, and those with Pr, Nd or a noble gas.", "properties": {"work of separation": {"bar": "missed, with an error in a change of 1.18 J/m², against a bar of 0.45 and 1.44 for predicting no change", "least_change_taken_as_resolved": "1.45 J/m²"}, "contact potential": {"bar": "missed, with an error in a change of 0.41 eV, against a bar of 0.30 and 0.82 for predicting no change", "least_change_taken_as_resolved": "0.45 eV"}}}, "warnings": ["Nothing tests how far the two crystals would react in time, or whether this interface could be grown. Other faces, endings or oxygen contents can give very different values."], "caution": "Some of these results are doubtful; see the notes after them.", "substrate": {"formula": "IrO2", "space_group": "P4_2/mnm", "lattice_lengths_A": [4.47, 4.47, 3.159], "face": "(100)", "cells_in_the_ending": 1, "outer_planes_before_relaxing": "O, Ir at 0.9 Å, O at 1.7 Å, O at 2.2 Å", "on_the_relaxed_bare_face": "each element's outermost atom lies at a depth of 0.0 Å for O and 0.9 Å for Ir", "bare_work_function_eV": 6.18}, "film": {"formula": "Ti2O3", "space_group": "R-3c", "lattice_lengths_A": [5.09, 5.09, 13.769], "face": "(01-12)", "cells_in_the_ending": 1, "outer_planes_before_relaxing": "O₂, Ti₂ at 0.5 Å, O₂ at 1.2 Å, Ti₂ at 1.9 Å", "on_the_relaxed_bare_face": "each element's outermost atom lies at a depth of 0.0 Å for O and 0.5 Å for Ti", "note": "The lattice lengths are the unstrained crystal's, and the bare levels the strained film's.", "bare_work_function_eV": 2.95}, "fit": "3 cells of Ti₂O₃(01-12) on 6 of IrO₂(100), with [01-1-1] along [01-1], in 84.7 Å² and 228 atoms; the film is strained by +1.4% and +0.4% in the plane and −0.7% along its normal", "values": {"work_of_separation_J_per_m2": 3.07, "shortest_distance_across_A": 1.81, "contact_potential_eV": -3.23}, "standard_errors": {}, "definitions": {"work_of_separation_J_per_m2": "The energy to part the interface into two relaxed slabs, with the film still strained.", "shortest_distance_across_A": "The shortest distance between an atom of the substrate and one of the film.", "contact_potential_eV": "The film's work function less the substrate's, on the bare faces that join."}, "search": ["the learned potential PET-MAD, with D3's dispersion, relaxed 32 placings, and has a work of separation of 3.09 J/m² for this one", "IrO₂ ends, before relaxing and in one cell of its face, in O, Ir at 0.9 Å, O at 1.7 Å, O at 2.2 Å", "Ti₂O₃ ends, before relaxing and in one cell of its face, in O₂, Ti₂ at 0.5 Å, O₂ at 1.2 Å, Ti₂ at 1.9 Å"], "other_endings": [], "bonding": "shortest distance across 1.81 Å (Ti–O, the film's atom first); contacts within 1.17 times their covalent radii and 0.7 Å of both atoms' shortest: Ti–O 8.3 per nm² at 1.81–2.09 Å, Ti–Ir 3.5 per nm² at 2.35–2.57 Å", "structure": {"cell_A": [[3.159, 4.47, 0.0], [-12.635, 8.94, 0.0], [0.0, 0.0, 43.2]], "symbols": "O Ir O O Ir O O Ir O O Ir O O Ir O O Ir O O Ir O O Ir O O Ir O O Ir O O Ir O O Ir O O Ir O O Ir O O Ir O O Ir O O Ir O O Ir O O Ir O O Ir O O Ir O O Ir O O Ir O O Ir O O Ir O O Ir O O Ir O O Ir O O Ir O O Ir O O Ir O O Ir O O Ir O O Ir O O Ir O O Ir O O O Ti Ti O O Ti Ti O O O O Ti Ti O O Ti Ti O O O O Ti Ti O O Ti Ti O O O O Ti Ti O O Ti Ti O O O O Ti Ti O O Ti Ti O O O O Ti Ti O O Ti Ti O O O O Ti Ti O O Ti Ti O O O O Ti Ti O O Ti Ti O O O O Ti Ti O O Ti Ti O O O O Ti Ti O O Ti Ti O O O O Ti Ti O O Ti Ti O O O O Ti Ti O O Ti Ti O O", "substrate_atoms": 108, "positions_from_the_learned_potential_A": [[-9.48, 10.6, 7.61], [-7.9, 11.14, 8.61], [-9.48, 12.06, 9.46], [-7.9, 9.83, 10.01], [-9.48, 8.95, 10.85], [-11.06, 8.08, 11.72], [-9.48, 10.32, 12.24], [-7.9, 11.18, 13.11], [-9.48, 12.03, 13.96], [-7.9, 9.8, 14.49], [-9.48, 8.92, 15.35], [-11.06, 8.03, 16.19], [-9.48, 10.26, 16.76], [-7.91, 11.15, 17.62], [-9.48, 12.01, 18.38], [-7.91, 9.88, 19.13], [-9.47, 9.02, 20.03], [-11.07, 7.86, 20.69], [-6.32, 6.13, 7.61], [-4.74, 6.67, 8.61], [-6.32, 7.59, 9.46], [-4.74, 5.36, 10.01], [-6.32, 4.48, 10.85], [-4.74, 8.08, 11.72], [-6.32, 5.85, 12.24], [-4.74, 6.71, 13.11], [-6.32, 7.56, 13.96], [-4.74, 5.32, 14.49], [-3.16, 8.93, 15.35], [-4.74, 8.05, 16.18], [-6.32, 5.81, 16.77], [-4.74, 6.72, 17.61], [-6.33, 7.62, 18.37], [-4.77, 5.45, 19.1], [-6.32, 4.57, 19.98], [-4.73, 7.96, 20.73], [-6.32, 10.6, 7.61], [-7.9, 6.67, 8.61], [-9.48, 7.59, 9.46], [-4.74, 9.83, 10.01], [-6.32, 8.95, 10.85], [-7.9, 8.08, 11.72], [-6.32, 10.32, 12.24], [-7.9, 6.71, 13.11], [-9.48, 7.56, 13.96], [-4.74, 9.8, 14.49], [-6.32, 8.92, 15.35], [-7.9, 8.04, 16.19], [-6.32, 10.25, 16.78], [-7.92, 6.7, 17.62], [-9.5, 7.59, 18.41], [-4.75, 9.89, 19.12], [-6.33, 8.89, 19.82], [-7.92, 7.92, 20.65], [-3.16, 6.13, 7.61], [-1.58, 6.67, 8.61], [-3.16, 7.59, 9.46], [-1.58, 5.36, 10.01], [-3.16, 4.48, 10.85], [-4.74, 3.61, 11.72], [-3.16, 5.85, 12.24], [-1.58, 6.71, 13.11], [-3.16, 7.56, 13.96], [-1.58, 5.32, 14.49], [-3.16, 4.47, 15.35], [-4.73, 3.59, 16.17], [-3.16, 5.82, 16.78], [-1.57, 6.75, 17.61], [-3.16, 7.67, 18.35], [-1.58, 5.58, 19.15], [-3.16, 4.58, 19.95], [-4.74, 3.66, 20.8], [-0.0, 1.66, 7.61], [-11.06, 11.14, 8.61], [-0.0, 3.12, 9.46], [-11.06, 9.83, 10.01], [0.0, 0.01, 10.85], [1.58, 3.61, 11.72], [-0.0, 1.38, 12.24], [1.58, 2.24, 13.11], [0.0, 3.09, 13.96], [-11.06, 9.8, 14.49], [-9.47, 13.4, 15.35], [1.58, 3.58, 16.16], [-0.0, 1.34, 16.75], [1.57, 2.25, 17.57], [-0.0, 3.17, 18.38], [-11.06, 9.96, 19.18], [-0.03, 0.06, 19.92], [1.49, 3.58, 20.52], [-0.0, 6.13, 7.61], [-1.58, 2.2, 8.61], [-3.16, 3.12, 9.46], [1.58, 5.36, 10.01], [0.0, 4.48, 10.85], [-1.58, 3.61, 11.72], [-0.0, 5.85, 12.24], [-1.58, 2.24, 13.11], [-3.16, 3.09, 13.96], [1.58, 5.32, 14.49], [-0.0, 4.47, 15.35], [-1.58, 3.59, 16.18], [0.0, 5.81, 16.77], [-1.56, 2.26, 17.6], [-3.14, 3.18, 18.38], [1.63, 5.49, 19.1], [0.02, 4.75, 19.98], [-1.51, 4.09, 21.05], [-5.93, 5.34, 35.59], [-3.66, 7.09, 35.59], [-6.32, 11.07, 35.04], [-5.5, 7.13, 35.04], [-5.55, 9.11, 34.58], [-7.61, 7.21, 34.58], [-6.97, 5.37, 33.84], [-3.29, 6.12, 33.84], [-2.9, 8.08, 33.26], [-5.24, 6.39, 33.26], [-6.87, 8.57, 31.95], [-7.68, 5.79, 31.95], [-5.96, 6.82, 31.44], [-2.25, 7.54, 31.44], [-5.27, 4.97, 30.78], [-4.22, 7.59, 30.78], [-7.76, 8.74, 30.09], [-4.07, 9.48, 30.09], [-6.83, 7.0, 29.62], [-6.02, 9.77, 29.62], [-3.4, 9.01, 28.25], [-4.2, 6.24, 28.26], [-2.46, 7.27, 27.78], [-6.15, 6.53, 27.78], [-5.99, 8.41, 27.12], [-8.09, 6.57, 27.14], [-4.27, 9.15, 26.42], [-3.72, 5.35, 26.33], [-3.39, 7.37, 25.94], [-5.7, 5.73, 25.92], [-7.15, 8.08, 24.59], [-4.93, 9.78, 24.74], [-6.26, 6.42, 24.12], [-6.67, 10.13, 24.1], [-5.83, 4.35, 23.36], [-4.64, 6.97, 23.4], [-8.12, 8.25, 22.42], [-4.35, 8.93, 22.26], [-7.33, 6.43, 22.59], [-6.37, 9.29, 22.38], [-1.71, 2.36, 35.59], [0.55, 4.11, 35.59], [-2.11, 8.09, 35.04], [-1.29, 4.15, 35.04], [-1.34, 6.13, 34.58], [-3.4, 4.23, 34.58], [-2.76, 2.39, 33.84], [0.92, 3.14, 33.84], [1.31, 5.1, 33.26], [-1.03, 3.41, 33.26], [-2.66, 5.59, 31.95], [-3.47, 2.81, 31.95], [-1.75, 3.84, 31.44], [1.97, 4.56, 31.44], [-1.06, 1.99, 30.78], [-0.0, 4.61, 30.78], [-3.55, 5.76, 30.09], [0.14, 6.5, 30.09], [-2.62, 4.02, 29.62], [-1.81, 6.79, 29.62], [0.82, 6.03, 28.25], [0.01, 3.26, 28.26], [1.76, 4.29, 27.78], [-1.94, 3.55, 27.78], [-1.82, 5.42, 27.18], [-3.9, 3.55, 27.19], [-0.12, 6.16, 26.41], [0.42, 2.45, 26.48], [0.84, 4.42, 25.96], [-1.54, 2.7, 25.91], [-3.06, 4.92, 24.7], [-0.93, 6.69, 24.84], [-2.04, 3.02, 23.96], [-2.64, 6.93, 24.06], [1.35, 5.67, 23.41], [-0.44, 3.85, 23.47], [-4.08, 4.8, 22.17], [-0.53, 5.45, 22.18], [-3.31, 3.06, 22.64], [-2.41, 5.95, 22.5], [-10.14, 8.32, 35.59], [-7.87, 10.07, 35.59], [2.1, 5.11, 35.04], [-9.71, 10.11, 35.04], [-9.76, 12.09, 34.58], [0.82, 1.25, 34.58], [-11.18, 8.35, 33.84], [-7.5, 9.1, 33.84], [-7.11, 11.06, 33.26], [-9.46, 9.37, 33.26], [1.55, 2.61, 31.95], [-11.89, 8.77, 31.95], [-10.18, 9.8, 31.44], [-6.46, 10.52, 31.44], [-9.49, 7.95, 30.78], [-8.43, 10.57, 30.78], [0.66, 2.78, 30.09], [-8.28, 12.46, 30.09], [-11.04, 9.98, 29.62], [2.41, 3.81, 29.62], [-7.61, 11.99, 28.25], [-8.42, 9.22, 28.26], [-6.67, 10.25, 27.78], [-10.36, 9.51, 27.78], [-10.21, 11.4, 27.2], [0.32, 0.59, 27.19], [-8.53, 12.19, 26.38], [-7.92, 8.45, 26.4], [-7.53, 10.46, 25.92], [-9.89, 8.75, 25.91], [1.3, 2.05, 24.87], [-9.16, 12.78, 24.73], [-10.4, 9.55, 24.14], [1.56, 3.92, 24.07], [-9.85, 7.52, 23.36], [-8.63, 10.03, 23.42], [-11.2, 10.68, 21.03], [-8.53, 12.04, 22.37], [-11.44, 9.46, 22.64], [-10.39, 11.84, 22.67]], "relaxed_positions_A": [[-9.48, 10.6, 7.61], [-7.9, 11.14, 8.61], [-9.48, 12.06, 9.46], [-7.9, 9.83, 10.01], [-9.48, 8.95, 10.85], [-11.06, 8.08, 11.72], [-9.48, 10.32, 12.24], [-7.9, 11.18, 13.11], [-9.48, 12.03, 13.96], [-7.9, 9.8, 14.49], [-9.48, 8.92, 15.35], [-11.06, 8.04, 16.19], [-9.48, 10.26, 16.75], [-7.9, 11.12, 17.6], [-9.48, 11.95, 18.42], [-7.89, 9.87, 19.13], [-9.47, 8.96, 19.97], [-11.07, 7.8, 20.63], [-6.32, 6.13, 7.61], [-4.74, 6.67, 8.61], [-6.32, 7.59, 9.46], [-4.74, 5.36, 10.01], [-6.32, 4.48, 10.85], [-4.74, 8.08, 11.72], [-6.32, 5.85, 12.24], [-4.74, 6.71, 13.11], [-6.32, 7.56, 13.96], [-4.74, 5.32, 14.49], [-3.16, 8.94, 15.34], [-4.73, 8.07, 16.17], [-6.31, 5.83, 16.75], [-4.73, 6.73, 17.58], [-6.32, 7.65, 18.35], [-4.77, 5.5, 19.07], [-6.31, 4.55, 19.9], [-4.68, 7.89, 20.66], [-6.32, 10.6, 7.61], [-7.9, 6.67, 8.61], [-9.48, 7.59, 9.46], [-4.74, 9.83, 10.01], [-6.32, 8.95, 10.85], [-7.9, 8.08, 11.72], [-6.32, 10.32, 12.24], [-7.9, 6.71, 13.11], [-9.48, 7.56, 13.96], [-4.74, 9.8, 14.49], [-6.32, 8.93, 15.34], [-7.9, 8.05, 16.19], [-6.31, 10.27, 16.76], [-7.92, 6.69, 17.6], [-9.5, 7.59, 18.37], [-4.76, 9.9, 19.1], [-6.32, 8.87, 19.84], [-7.95, 7.84, 20.58], [-3.16, 6.13, 7.61], [-1.58, 6.67, 8.61], [-3.16, 7.59, 9.46], [-1.58, 5.36, 10.01], [-3.16, 4.48, 10.85], [-4.74, 3.61, 11.72], [-3.16, 5.85, 12.24], [-1.58, 6.71, 13.11], [-3.16, 7.56, 13.96], [-1.58, 5.32, 14.49], [-3.16, 4.48, 15.35], [-4.73, 3.6, 16.16], [-3.15, 5.83, 16.77], [-1.57, 6.76, 17.6], [-3.16, 7.69, 18.35], [-1.61, 5.63, 19.17], [-3.12, 4.65, 19.86], [-4.69, 3.65, 20.68], [-0.0, 1.66, 7.61], [-11.06, 11.14, 8.61], [-0.0, 3.12, 9.46], [-11.06, 9.83, 10.01], [0.0, 0.01, 10.85], [1.58, 3.61, 11.72], [-0.0, 1.38, 12.24], [1.58, 2.24, 13.11], [0.0, 3.09, 13.96], [-11.06, 9.8, 14.49], [-9.48, 13.4, 15.34], [1.58, 3.6, 16.17], [-0.01, 1.36, 16.74], [1.57, 2.25, 17.55], [0.01, 3.18, 18.35], [-11.06, 9.96, 19.16], [-0.05, 0.02, 19.85], [1.47, 3.54, 20.51], [-0.0, 6.13, 7.61], [-1.58, 2.2, 8.61], [-3.16, 3.12, 9.46], [1.58, 5.36, 10.01], [0.0, 4.48, 10.85], [-1.58, 3.61, 11.72], [-0.0, 5.85, 12.24], [-1.58, 2.24, 13.11], [-3.16, 3.09, 13.96], [1.58, 5.32, 14.49], [-0.0, 4.48, 15.35], [-1.58, 3.6, 16.18], [-0.0, 5.84, 16.78], [-1.56, 2.27, 17.6], [-3.15, 3.19, 18.42], [1.63, 5.54, 19.12], [0.01, 4.75, 19.95], [-1.52, 4.0, 20.92], [-5.94, 5.31, 35.51], [-3.67, 7.06, 35.51], [-6.34, 11.03, 34.96], [-5.52, 7.1, 34.96], [-5.56, 9.07, 34.5], [-7.62, 7.18, 34.5], [-6.98, 5.33, 33.76], [-3.3, 6.08, 33.76], [-2.91, 8.05, 33.18], [-5.26, 6.35, 33.18], [-6.88, 8.53, 31.87], [-7.69, 5.75, 31.87], [-5.98, 6.79, 31.36], [-2.26, 7.51, 31.36], [-5.29, 4.94, 30.7], [-4.23, 7.55, 30.7], [-7.78, 8.7, 30.01], [-4.08, 9.45, 30.01], [-6.84, 6.96, 29.54], [-6.03, 9.73, 29.54], [-3.41, 8.97, 28.17], [-4.22, 6.2, 28.18], [-2.47, 7.23, 27.7], [-6.16, 6.49, 27.7], [-6.01, 8.37, 27.03], [-8.1, 6.52, 27.03], [-4.28, 9.11, 26.33], [-3.76, 5.33, 26.28], [-3.41, 7.33, 25.85], [-5.71, 5.66, 25.84], [-7.16, 8.01, 24.49], [-4.93, 9.68, 24.62], [-6.29, 6.35, 24.03], [-6.71, 10.06, 24.04], [-5.84, 4.27, 23.28], [-4.67, 6.88, 23.3], [-8.11, 8.15, 22.36], [-4.4, 8.84, 22.21], [-7.34, 6.34, 22.47], [-6.37, 9.22, 22.27], [-1.73, 2.33, 35.51], [0.54, 4.08, 35.51], [-2.13, 8.05, 34.96], [-1.3, 4.12, 34.96], [-1.35, 6.09, 34.5], [-3.41, 4.2, 34.5], [-2.77, 2.35, 33.76], [0.91, 3.1, 33.76], [1.3, 5.07, 33.18], [-1.05, 3.37, 33.18], [-2.67, 5.55, 31.87], [-3.48, 2.77, 31.87], [-1.77, 3.81, 31.36], [1.95, 4.53, 31.36], [-1.07, 1.96, 30.7], [-0.02, 4.57, 30.7], [-3.56, 5.72, 30.01], [0.13, 6.47, 30.01], [-2.63, 3.98, 29.54], [-1.82, 6.75, 29.54], [0.8, 5.99, 28.17], [-0.0, 3.22, 28.18], [1.74, 4.25, 27.7], [-1.95, 3.51, 27.7], [-1.83, 5.38, 27.08], [-3.91, 3.51, 27.08], [-0.12, 6.1, 26.34], [0.4, 2.42, 26.39], [0.82, 4.38, 25.87], [-1.54, 2.65, 25.84], [-3.07, 4.86, 24.62], [-0.92, 6.61, 24.73], [-2.07, 3.02, 23.89], [-2.64, 6.85, 23.99], [1.32, 5.63, 23.33], [-0.47, 3.81, 23.38], [-4.14, 4.72, 22.12], [-0.55, 5.4, 22.14], [-3.34, 3.03, 22.55], [-2.44, 5.9, 22.39], [-10.15, 8.29, 35.51], [-7.88, 10.04, 35.51], [2.09, 5.07, 34.96], [-9.73, 10.08, 34.96], [-9.77, 12.05, 34.5], [0.8, 1.22, 34.5], [-11.19, 8.31, 33.76], [-7.51, 9.06, 33.76], [-7.12, 11.03, 33.18], [-9.47, 9.33, 33.18], [1.54, 2.57, 31.87], [-11.9, 8.73, 31.87], [-10.19, 9.77, 31.36], [-6.47, 10.49, 31.36], [-9.5, 7.92, 30.7], [-8.44, 10.53, 30.7], [0.65, 2.74, 30.01], [-8.29, 12.43, 30.01], [-11.05, 9.94, 29.54], [2.39, 3.77, 29.54], [-7.62, 11.95, 28.17], [-8.43, 9.18, 28.18], [-6.68, 10.21, 27.7], [-10.37, 9.47, 27.7], [-10.22, 11.37, 27.08], [0.31, 0.56, 27.09], [-8.5, 12.15, 26.29], [-7.96, 8.41, 26.3], [-7.53, 10.41, 25.84], [-9.91, 8.73, 25.8], [1.21, 2.01, 24.76], [-9.22, 12.73, 24.65], [-10.42, 9.59, 24.0], [1.58, 3.9, 23.99], [-9.86, 7.46, 23.26], [-8.61, 9.96, 23.35], [-11.14, 10.67, 20.99], [-8.49, 11.95, 22.31], [-11.52, 9.38, 22.54], [-10.36, 11.66, 22.63]], "largest_force_eV_per_A": 0.069}, "notes_on_the_results": {"warnings": ["The joined cell has rearranged, moving an atom of Ti in Ti₂O₃ by 2.1 Å, and another search could end elsewhere.", "The crystals have begun to react or mix, and the values include that. These atoms have lost at least half of their shortest bonds to their own crystal, and are bonded to the other: 1 Ti of Ti₂O₃ (from O to O)."]}, "run_times": ["structure search with the learned potential PET-MAD and D3 (228 atoms): 698 s on 16 vCPUs (AMD EPYC).", "r²SCAN+rVV10 relaxation of a slab in our DFT code, 3 runs (108 to 228 atoms): 271 to 2,632 s each on 16 vCPUs (Intel Xeon).", "r²SCAN+rVV10 single point of a slab in our DFT code (228 atoms): 276 s on 60 vCPUs (Intel Xeon).", "r²SCAN+rVV10 single point of a slab in our DFT code, 2 runs (108 to 120 atoms): 89 to 92 s each on 16 vCPUs (Intel Xeon)."]}